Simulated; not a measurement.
{"formula": "La5ZnSe4", "space_group": "I4/m", "property": "electric field gradients and quadrupole couplings", "method": {"name": "r²SCAN+rVV10", "program": "dft", "known_error": "In our tests on 74 crystals, 83 quadrupole couplings of various elements lay typically 10% from the measured ones, and within 25% four times in five, though small ones can be far off."}, "notes": ["The gradients are for atoms at rest. Vzz is the tensor's principal value of largest size. A coupling is the size of eQVzz/h, for the isotope's tabulated quadrupole moment Q (Stone, IAEA, INDC(NDS)-0833, 2021). A site's number counts its element's sites in the structure's order."], "caution": "Some of these results are doubtful; see the notes after them.", "values": {"sites": {"La1": {"Vzz_1e21_V_per_m2": -4.57, "asymmetry": 0.0, "Vzz_axis": "along c (towards a neighbouring Zn)", "isotope": "139La", "quadrupole_coupling_size_MHz": 22.8, "highest_NQR_line_MHz": 4.88}, "La2": {"Vzz_1e21_V_per_m2": -3.5, "asymmetry": 0.1, "Vzz_axis": "at right angles to c (along its bonds to Se and Zn)", "isotope": "139La", "quadrupole_coupling_size_MHz": 17.4, "highest_NQR_line_MHz": 3.73}, "Zn": {"Vzz_1e21_V_per_m2": -1.2, "asymmetry": 0.0, "isotope": "67Zn", "quadrupole_coupling_size_MHz": 3.54, "highest_NQR_line_MHz": 1.06}, "Se": {"Vzz_1e21_V_per_m2": 1.88, "asymmetry": 0.59}}}, "structure": {"cell": {"a": 9.671, "c": 6.101}, "sites": [["La", "2a", 0, 0, 0], ["La", "8h", 0.1997, 0.3992, 0], ["Zn", "2b", 0, 0, 0.5], ["Se", "8h", 0.0994, 0.6981, 0]], "relaxed_in": "r²SCAN+rVV10", "starting_structure": "a guess, made by putting other elements into a known structure and scaling its cell"}, "ground_state": {"method": "r²SCAN+rVV10", "program": "dft", "energy_above_hull_meV_per_atom": 12, "magnetic_order": "none"}, "notes_on_the_results": {"notes": ["At Zn and Se, a coarser mesh of k-points may change the gradient by up to a quarter, or by 0.04 × 10²¹ V/m² where it is small."]}, "run_times": {"this_property": ["r²SCAN+rVV10 single point with electric field gradients, 2 runs (10 atoms): 14 s (768 k-points) and 31 s (1,372 k-points) on 16 vCPUs (AMD EPYC)."]}}